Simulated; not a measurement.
{"formula": "Fe7C3", "space_group": "Pnma", "property": "a first look at the mean thermal expansion and, from orthorhombic up, each axis's", "method": {"name": "quasi-harmonic phonons in a learned potential, starting from the crystal as relaxed in r²SCAN", "program": "the learned potential PET-OMat", "settings": {"potential": "PET-OMat"}, "run_in": "PET-OMat", "by_quantity": ["bulk modulus: PET-OMat, Reuss's bound at 300 K, on a structure that the potential relaxed and DFT didn't", "Grüneisen parameter: PET-OMat, quasi-harmonic to first order, on a structure that the potential relaxed and DFT didn't, at 300 K", "heat capacity: PET-OMat, quasi-harmonic to first order, at constant pressure, on a structure that the potential relaxed and DFT didn't, at 300 K", "linear thermal expansion: PET-OMat, quasi-harmonic to first order, on a structure that the potential relaxed and DFT didn't, at 300 K; a mean over directions", "mean linear thermal expansion: PET-OMat, quasi-harmonic to first order, on a structure that the potential relaxed and DFT didn't; a mean over directions"], "in_general": "The potential, not DFT, relaxes the crystal, whose phonons are calculated with it pulled and pushed. Grüneisen's relation gives the expansion, at the volume of 0 K. A potential's phonons can change erratically with strain. Which axis expands most is often wrong. The potential gives the forces and stresses. Our own scripts relax the crystal and take its compliance and force constants by finite differences, phonopy interpolates those, and the scripts sum over the modes.", "caveats": ["The phonons are on a dense mesh, with the crystal pulled and pushed a little. The axes are those of its cell in Pnma, with a = 4.47, b = 6.83 and c = 11.77 Å. The values along them are very unsure: the length of our pulls alone can part two equivalent directions by 10 × 10⁻⁶/K, as it did when hcp Zr was treated as orthorhombic. It leaves out electrons, spins, defects, melting and other changes of phase, and any anharmonicity beyond the modes' shift with strain.", "This first-order formula was chosen here over the full quasi-harmonic one because it matched measured expansions better, and this crystal may have been among those compared."]}, "structure": {"cell": {"a": 4.502, "b": 6.856, "c": 11.815}, "sites": [["Fe", "4c", 0.0767, 0.25, 0.1271], ["Fe", "4c", 0.2521, 0.25, 0.9164], ["Fe", "4c", 0.2543, 0.25, 0.7042], ["Fe", "8d", 0.0727, 0.066, 0.3109], ["Fe", "8d", 0.25, 0.5657, 0.0208], ["C", "4c", 0.472, 0.25, 0.0633], ["C", "8d", 0.0305, 0.0274, 0.8447]], "relaxed_in": "r²SCAN", "starting_structure": "a calculated one from the Materials Project"}, "values": {"mean_linear_thermal_expansion_at_300_K_by_a_learned_potential_in_10⁻⁶/K": 8.8, "mean_linear_thermal_expansion_from_300_to_1000_K_by_a_learned_potential_in_10⁻⁶/K": 10.1, "mean_Grüneisen_parameter_at_300_K_by_a_learned_potential": 1.66, "thermal_pressure_coefficient_at_300_K_by_a_learned_potential_in_MPa/K": 6.36, "Reuss_bulk_modulus_at_300_K_by_a_learned_potential_in_GPa": "236.7 (and 243.4 at 0 K without vibrations)", "heat_capacity_at_constant_pressure_at_300_K_by_a_learned_potential_in_J/(K·mol_of_atoms)": 21.1, "thermal_expansion_along_a_at_300_K_by_a_learned_potential_in_10⁻⁶/K": 9.8, "thermal_expansion_along_b_at_300_K_by_a_learned_potential_in_10⁻⁶/K": 6.8, "thermal_expansion_along_c_at_300_K_by_a_learned_potential_in_10⁻⁶/K": 10.0}, "notes_on_the_results": {"notes": ["Thermal expansion, quasi-harmonic to first order, in the learned potential PET-OMat, which learned PBE. The potential itself relaxed the crystal, to 8.99 Å³ per atom, and every value here is for that structure, which DFT didn't relax. The phonons are on a dense mesh, with the crystal pulled and pushed a little. The axes are those of its cell in Pnma, with a = 4.47, b = 6.83 and c = 11.77 Å. The values along them are very unsure: the length of our pulls alone can part two equivalent directions by 10 × 10⁻⁶/K, as it did when hcp Zr was treated as orthorhombic. It leaves out electrons, spins, defects, melting and other changes of phase, and any anharmonicity beyond the modes' shift with strain. PET-OMat takes no spins as input, and learned mostly from parallel ones.", "At 300 K the mean linear coefficient is 8.8 × 10⁻⁶/K: 9.8 along a, 6.8 along b and 10.0 along c. The mean coefficient is 3.7 at 100 K, 7.3 at 200 K, 9.6 at 400 K, 10.0 at 500 K, 10.3 at 700 K, 10.5 at 1000 K and 10.6 at 1300 K, and averages 10.1 from 300 to 1000 K. The modes and the stiffness are kept as at 0 K, so a real crystal's coefficient usually rises further when hot.", "At 300 K the coefficient is the mean Grüneisen parameter, 1.66, times the heat capacity, 3.82 J/(K cm³), over three times the bulk modulus, 239.5 GPa by Reuss's bound, all at the volume that zero-point motion gives at 0 K. The first two multiply to the thermal pressure coefficient, by which the pressure rises at fixed volume: 6.36 MPa/K.", "The lowest third of the modes, at 161 cm⁻¹ on average and with 94% of their kinetic energy on Fe, have a Grüneisen parameter of 1.56, and add 3.1 × 10⁻⁶/K to the mean coefficient. For the middle third (255 cm⁻¹, 95% on Fe) those are 1.55 and 2.9, and for the highest (465 cm⁻¹, 79% on C) 1.96 and 2.8.", "If the cell were held, the thermal pressure would grow by 6.23 along a, 6.06 along b and 6.82 along c, in MPa/K. The compliances that turn that into strain, at the volume of 0 K, are S₁₁ = 3.91, S₂₂ = 3.27, S₃₃ = 3.46, S₁₂ = −1.03, S₁₃ = −1.23 and S₂₃ = −0.98 per TPa.", "Zero-point motion changes the static crystal's volume by +0.71%, and warming to 300 K by a further +0.46%. That takes the bulk modulus from the static crystal's 243.4 GPa to 236.7. The heat capacity at 300 K is 20.8 J/(K·mol of atoms) at constant volume, and 21.1 at constant pressure."]}, "run_times": {"this_calculation": ["The learned potential PET-OMat, relaxation (40 atoms): 19 s on 4 vCPUs (AMD EPYC).", "The learned potential PET-OMat, relaxation, and quasi-harmonic phonons in supercells (40-atom unit cell): 4.9 min on 16 vCPUs (AMD EPYC).", "Together these used 80 vCPU-minutes."]}}